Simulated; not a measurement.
{"formula": "Sr5(O2)(PO4)3", "space_group": "P6_3/m", "property": "phonon spectrum", "method": {"name": "harmonic phonons by finite displacements in r²SCAN", "program": "The DFT code for the forces and phonopy 4.13 for the interpolation, with our own scripts for the force constants and sums", "known_error": "Our tests against measurement had no spectrum whose electrons changed their state."}, "notes": ["The remaining notes are on the crystal's structure and ground state.", "r²SCAN can give a metal moments that are too large, or that the real one lacks, and can choose the wrong order."], "caution": "Some of these results are doubtful; see the notes after them.", "structure": {"cell": {"a": 9.777, "c": 7.273}, "sites": [["Sr", "4f", "1/3", "2/3", 0.0001], ["Sr", "6h", 0.0121, 0.2553, 0.25], ["P", "6h", 0.4026, 0.3694, 0.25], ["O", "4e", 0, 0, 0.0908], ["O", "6h", 0.1477, 0.6673, 0.25], ["O", "6h", 0.5344, 0.1196, 0.25], ["O", "12i", 0.0866, 0.3492, 0.5782]], "relaxed_in": "r²SCAN", "starting_structure": "a calculated one from the Alexandria database"}, "values": {"has_imaginary_modes": null, "highest_frequency_cm-1": null, "mean_frequency_cm-1": null, "zero_point_energy_meV_per_atom": null, "vibrational_entropy_J_per_K_mol_atoms": null, "isochoric_heat_capacity_J_per_K_mol_atoms": null}, "ground_state": {"method": "r²SCAN", "program": "dft", "energy_above_hull_meV_per_atom": 0, "magnetic_order": "antiferromagnetic"}, "notes_on_the_results": {"notes": ["Those differ slightly, which adds to the error of any difference between the runs, and can by itself fail a check.", "The spectrum isn't settled, since shifts of the atoms by about 0.003 Å changed the energy or the moments by more than harmonic forces allow.", "So the following numbers, which the forces give all the same, don't count as values. They may be far off, and show neither that the crystal is stable nor that it would distort. They were found by frozen waves at 8 distinct wavevectors, interpolated by phonopy from a superlattice that is at least 14 Å across. Its magnetic state has less symmetry than its space group, as has any distortion that comes with it, which can split modes, and where it makes two kinds of one named point, the softer is listed. The lowest mode is 1044i cm⁻¹ at M.", "At Γ the optical modes are at 1031i, 911i, 70, 77, 77, 79 (×2), 86, 89, 90, 90, 100, 100, 102, 103, 110 (×2), 111, 111, 116, 123, 130, 134, 139, 141, 143, 144, 144, 144, 145, 150, 155, 161, 161, 162, 162, 168, 169, 170, 173, 178, 187, 187, 187, 189, 190, 190, 192, 204, 206, 207, 210, 216, 216, 216, 222, 222, 222, 227, 229, 229, 229, 231, 235, 237, 239, 240, 248, 248, 259, 263, 270, 295, 412, 414, 417, 417, 424, 431, 431, 433, 444 (×2), 452, 456, 551 (×3), 558 (×2), 562, 563, 563, 571, 572, 573, 582, 582, 587, 591, 591, 592 (×2), 942, 943, 943, 943, 944, 944, 981, 1002, 1016, 1016, 1018, 1018, 1018, 1029, 1030, 1033, 1033, 1034, 1034, 1034, 1048, 1066, 1066, 1090, 1101 and 1251 cm⁻¹. No mode elsewhere is higher.", "On the zone's boundary, where a wave doubles the cell, the lowest mode at each point is 1044i cm⁻¹ at M, 64 cm⁻¹ at A and 71 cm⁻¹ at L.", "With every imaginary mode, which is 3.4% of all, taken as a real one of the same size, the sums over the zone give a mean frequency of 424 cm⁻¹, a zero-point energy of 78.9 meV per atom, and at 298 K an entropy of 20.9 and a heat capacity of 17.6 J/(K·mol of atoms). The lowest gap in the spectrum runs from 513 to 547 cm⁻¹.", "The remaining notes are on the crystal's structure and ground state.", "The crystal's O₂ or O₃ groups have unpaired electrons, which r²SCAN spreads into a band. The superoxides of K, Rb and Cs are really insulators (Kováčik et al., 2012, arXiv:1206.1423), and this crystal may well be one too."]}, "run_times": {"this_property": ["r²SCAN single point, 122 runs (spin-polarised): from 2.3 min to 35 min (both of those: 88 atoms, 48 k-points) on 16 vCPUs (AMD EPYC), summing to 22 h.", "r²SCAN single point, 177 runs (176 atoms, 24 k-points, spin-polarised): 3.2 to 48 min each on 32 vCPUs (AMD EPYC), summing to 57 h.", "r²SCAN single point, 29 runs (176 atoms, 24 k-points, spin-polarised): 49 min to 1.9 h each on 32 vCPUs (AMD EPYC), summing to 33 h.", "phonopy, phonon spectrum and thermal properties from given force constants (44 atoms): 4 s on 4 vCPUs (AMD EPYC).", "Together these used 3215 vCPU-hours."]}}